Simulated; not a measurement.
{"material": "NiAs₂ on 3C-SiC(001)", "family": "contacts to silicon carbide", "design": {"semiconductor": "3C-SiC", "face": "(001)", "contact": "NiAs2"}, "name": "NiAs₂ on 3C-SiC(001)", "semiconductor": "3C-SiC", "semiconductor_face": "(001)", "contact": "NiAs2", "contact_structure": "relaxed from COD 9012572", "contact_space_group": "Pnnm", "spin": "none, so any magnetic order is left out", "terminating_element": null, "segregated_element": null, "method": "Periodic cells of alternating semiconductor and contact, each with two interfaces and its own orientation of the contact, which takes the strain. The learned potential PET-MAD chose each cell's endings and arrangement. Our DFT code then relaxed all but the semiconductor's middle in r²SCAN (PAW, 480 eV). A barrier joins r²SCAN's Fermi level to the bulk's HSE06 band edges through the electrostatic potential in that middle, with spin–orbit coupling in the valence edge. It and the interface energy are means of the cell's two interfaces. The interface energy is against the bulk semiconductor and the strained contact, whose strain energy is the learned potential's, at the chemical potentials given, which are in the middle of any range that is left free, and against the pure element for any added atoms. That with no reservoir has each cell at the potentials that favour it least, of those that the two crystals allow. A relaxation has settled once its forces are under 0.12 eV/Å and the next step promises under 0.03 eV, or once they are under 0.35 eV/Å and two steps have gained under 0.03 eV.", "check_against_measurements": {"summary": "This method failed its comparison with measurements on such contacts. Against 8 published barriers of cleanly laid or reacted contacts on bare 6H-SiC, it was 0.39 eV off (root mean square), and 0.18 eV too high on average. Seven more, on oxygen-covered 3C-SiC, were 0.71 eV too low. Over all 15, the difference between two contacts was 0.51 eV off, which is worse than the 0.41 eV of predicting none, and had the right sign in only 12 of 23 pairs that differ by 0.2 eV or more. Most compounds, and interface energies, are unchecked. The calculated gaps are 0.11 to 0.14 eV under the measured ones in Hara's thesis (Kyoto University). So these values are this method's, and aren't known to be a real contact's.", "properties": {}}, "notes": ["arsenic's chemical potential is against its layers as r²SCAN relaxed them, which lie much further apart than in grey arsenic", "every interface is clean and at 0 K; the search lets the outer 3 to 4 Å of each crystal mix, which for a reactive metal can take up most or all of the contact, as that may be only 11 Å thick", "the search is short and can miss the lowest arrangement, and the barriers have no image lowering or band bending", "the k-mesh is shifted to leave out the zone's centre, so states at a band's very edge aren't sampled; a negative barrier means that the Fermi level lies in the band, and its size is rough", "VASP supplied the band edges' small steps from the k-mesh to the true extrema, and the spin–orbit shift"], "electron_barrier_eV": 0.61, "hole_barrier_eV": 1.61, "hse06_band_gap_eV": 2.22, "interface_energy_J_per_m2": 1.57, "interface_energy_with_no_reservoir_J_per_m2": 1.96, "values_are": "means over the cells", "cells_without_a_result": 0, "barrier_standard_error_eV": 0.16, "barrier_standard_error_is": "from the 0.27 eV by which such a contact's cells usually scatter", "chemical_potentials_against_the_elements_eV": {"Si": -0.36, "C": -0.36, "Ni": -0.42, "As": -0.21}, "cells": [{"contact_face": "(101)", "contact_strains_percent": [6.7, 3.8], "area_angstrom2": 37.9, "formula": "C40As20Ni10Si44", "electron_barrier_eV": 0.76, "hole_barrier_eV": 1.46, "interface_energy_J_per_m2": 1.26, "k_mesh": [4, 4, 1], "largest_force_eV_per_angstrom": 0.071, "relaxation_settled": true, "thickest_mixed_layer_angstrom": 0.0, "contact_atoms": 30, "contact_atoms_over_3.6_angstrom_from_the_semiconductors": 18, "structure_from_the_learned_potential": {"lattice_angstrom": [[6.157, 0.0, 0.0], [0.0, 6.157, 0.0], [3.071, 1.966, 37.714]], "species": ["As", "As", "As", "As", "Ni", "Ni", "As", "As", "Si", "Si", "Si", "Si", "C", "C", "C", "C", "Si", "Si", "Si", "Si", "C", "C", "C", "C", "Si", "Si", "Si", "Si", "C", "C", "C", "C", "Si", "Si", "Si", "Si", "C", "C", "C", "C", "Si", "Si", "Si", "Si", "C", "C", "C", "C", "Si", "Si", "Si", "Si", "C", "C", "C", "C", "Si", "Si", "Si", "Si", "C", "C", "C", "C", "Si", "Si", "Si", "Si", "C", "C", "C", "C", "Si", "Si", "Si", "Si", "C", "C", "C", "C", "Si", "Si", "Si", "Si", "C", "C", "C", "C", "Si", "Si", "Si", "Si", "As", "As", "Ni", "Ni", "As", "As", "As", "As", "Ni", "Ni", "As", "As", "As", "As", "Ni", "Ni", "As", "As", "As", "As", "Ni", "Ni"], "cartesian_positions_angstrom": [[0.748, 5.133, -15.007], [5.416, 2.052, -15.006], [3.791, 5.899, -13.272], [2.373, 2.822, -13.274], [1.465, 5.03, -12.663], [4.696, 1.951, -12.661], [0.776, 1.164, -12.284], [5.385, 4.241, -12.282], [4.232, 1.57, -10.392], [1.923, 4.65, -10.393], [4.311, 4.601, -10.232], [1.845, 1.524, -10.232], [4.62, 0.035, -9.296], [1.536, 3.115, -9.296], [4.592, 3.054, -9.237], [1.564, 6.133, -9.237], [6.152, 3.082, -8.212], [0.004, 6.16, -8.212], [3.091, 0.005, -8.137], [3.066, 3.083, -8.137], [0.009, 1.542, -7.106], [6.147, 4.621, -7.106], [3.08, 4.622, -7.061], [3.075, 1.544, -7.061], [4.629, 1.544, -5.994], [1.527, 4.622, -5.993], [1.532, 1.539, -5.986], [4.625, 4.618, -5.987], [1.534, -0.0, -4.9], [1.535, 3.082, -4.902], [4.622, 0.003, -4.902], [4.622, 3.079, -4.9], [3.079, 3.079, -3.81], [3.079, 0.0, -3.81], [6.157, 3.079, -3.81], [6.157, 0.0, -3.81], [3.079, 4.618, -2.721], [3.079, 1.539, -2.721], [6.157, 4.618, -2.721], [6.157, 1.539, -2.721], [4.618, 1.539, -1.633], [4.618, 4.618, -1.633], [1.539, 1.539, -1.633], [1.539, 4.618, -1.633], [4.618, 3.079, -0.544], [4.618, 0.0, -0.544], [1.539, 3.079, -0.544], [1.539, 0.0, -0.544], [0.0, 0.0, 0.544], [0.0, 3.079, 0.544], [3.079, 0.0, 0.544], [3.079, 3.079, 0.544], [0.0, 1.539, 1.633], [0.0, 4.618, 1.633], [3.079, 1.539, 1.633], [3.079, 4.618, 1.633], [1.539, 4.618, 2.721], [1.539, 1.539, 2.721], [4.618, 4.618, 2.721], [4.618, 1.539, 2.721], [1.539, 0.0, 3.81], [1.539, 3.079, 3.81], [4.618, 0.0, 3.81], [4.618, 3.079, 3.81], [3.08, 3.076, 4.897], [3.078, -0.002, 4.897], [6.157, 3.078, 4.902], [6.158, -0.001, 4.902], [3.076, 1.536, 5.985], [3.082, 4.615, 5.985], [6.156, 1.539, 5.995], [0.002, 4.617, 5.995], [1.549, 4.609, 7.079], [4.61, 1.531, 7.078], [1.543, 1.54, 7.082], [4.615, 4.618, 7.083], [1.554, 6.149, 8.158], [4.606, 3.07, 8.158], [1.55, 3.078, 8.186], [4.61, 0.0, 8.186], [0.028, 6.133, 9.244], [6.132, 3.055, 9.244], [3.104, 3.086, 9.286], [3.056, 0.008, 9.286], [0.064, 1.513, 10.314], [6.095, 4.591, 10.315], [3.06, 4.635, 10.392], [3.097, 1.556, 10.393], [1.467, 4.276, 11.324], [4.693, 1.197, 11.325], [1.555, 1.884, 11.481], [4.603, 4.962, 11.481], [0.838, 5.207, 13.404], [5.319, 2.129, 13.404], [4.692, 4.395, 13.76], [1.462, 1.317, 13.761], [3.748, 0.462, 14.397], [2.407, 3.539, 14.399], [5.415, 4.326, 16.106], [0.738, 1.246, 16.108], [4.598, 0.43, 16.647], [1.552, 3.508, 16.648], [3.826, 2.709, 17.162], [2.327, 5.785, 17.162], [5.412, 0.362, 18.88], [0.74, 3.438, 18.884], [4.615, 2.633, 19.414], [1.534, 5.711, 19.414], [3.815, 4.905, 19.945], [2.336, 1.823, 19.947], [5.408, 2.56, 21.665], [0.742, 5.637, 21.667], [4.618, 4.836, 22.186], [1.528, 1.758, 22.187]]}, "structure_relaxed_in_r2scan": {"lattice_angstrom": [[6.157, 0.0, 0.0], [0.0, 6.157, 0.0], [3.074, 1.858, 37.808]], "species": ["As", "As", "As", "As", "Ni", "Ni", "As", "As", "Si", "Si", "Si", "Si", "C", "C", "C", "C", "Si", "Si", "Si", "Si", "C", "C", "C", "C", "Si", "Si", "Si", "Si", "C", "C", "C", "C", "Si", "Si", "Si", "Si", "C", "C", "C", "C", "Si", "Si", "Si", "Si", "C", "C", "C", "C", "Si", "Si", "Si", "Si", "C", "C", "C", "C", "Si", "Si", "Si", "Si", "C", "C", "C", "C", "Si", "Si", "Si", "Si", "C", "C", "C", "C", "Si", "Si", "Si", "Si", "C", "C", "C", "C", "Si", "Si", "Si", "Si", "C", "C", "C", "C", "Si", "Si", "Si", "Si", "As", "As", "Ni", "Ni", "As", "As", "As", "As", "Ni", "Ni", "As", "As", "As", "As", "Ni", "Ni", "As", "As", "As", "As", "Ni", "Ni"], "cartesian_positions_angstrom": [[0.761, 5.144, -15.037], [5.399, 2.064, -15.037], [3.806, 5.848, -13.319], [2.354, 2.77, -13.319], [1.464, 4.998, -12.697], [4.695, 1.919, -12.697], [0.786, 1.155, -12.285], [5.373, 4.233, -12.284], [4.249, 1.572, -10.392], [1.908, 4.65, -10.391], [4.306, 4.603, -10.228], [1.851, 1.524, -10.228], [4.623, 0.034, -9.295], [1.535, 3.112, -9.295], [4.593, 3.053, -9.241], [1.564, 6.132, -9.241], [6.152, 3.081, -8.213], [0.005, 6.159, -8.213], [3.09, 0.002, -8.136], [3.067, 3.08, -8.136], [0.008, 1.541, -7.107], [6.149, 4.619, -7.106], [3.083, 4.619, -7.06], [3.074, 1.54, -7.06], [4.63, 1.543, -5.994], [1.527, 4.622, -5.994], [1.529, 1.538, -5.988], [4.628, 4.617, -5.988], [1.534, 0.001, -4.9], [1.535, 3.08, -4.903], [4.622, 0.002, -4.903], [4.623, 3.079, -4.9], [3.079, 3.079, -3.81], [3.079, 0.0, -3.81], [6.157, 3.079, -3.81], [6.157, 0.0, -3.81], [3.079, 4.618, -2.721], [3.079, 1.539, -2.721], [6.157, 4.618, -2.721], [6.157, 1.539, -2.721], [4.618, 1.539, -1.633], [4.618, 4.618, -1.633], [1.539, 1.539, -1.633], [1.539, 4.618, -1.633], [4.618, 3.079, -0.544], [4.618, 0.0, -0.544], [1.539, 3.079, -0.544], [1.539, 0.0, -0.544], [0.0, 0.0, 0.544], [0.0, 3.079, 0.544], [3.079, 0.0, 0.544], [3.079, 3.079, 0.544], [0.0, 1.539, 1.633], [0.0, 4.618, 1.633], [3.079, 1.539, 1.633], [3.079, 4.618, 1.633], [1.539, 4.618, 2.721], [1.539, 1.539, 2.721], [4.618, 4.618, 2.721], [4.618, 1.539, 2.721], [1.539, 0.0, 3.81], [1.539, 3.079, 3.81], [4.618, 0.0, 3.81], [4.618, 3.079, 3.81], [3.08, 3.076, 4.897], [3.077, -0.002, 4.897], [6.156, 3.078, 4.902], [6.158, -0.001, 4.902], [3.076, 1.536, 5.982], [3.082, 4.614, 5.982], [6.156, 1.539, 5.995], [0.002, 4.617, 5.995], [1.551, 4.609, 7.076], [4.607, 1.53, 7.076], [1.544, 1.543, 7.08], [4.614, 4.621, 7.08], [1.553, 6.149, 8.152], [4.605, 3.07, 8.152], [1.548, 3.08, 8.184], [4.61, 0.002, 8.183], [0.03, 6.138, 9.237], [6.127, 3.059, 9.236], [3.103, 3.091, 9.281], [3.054, 0.012, 9.281], [0.059, 1.515, 10.306], [6.098, 4.594, 10.306], [3.064, 4.639, 10.387], [3.093, 1.56, 10.388], [1.47, 4.281, 11.31], [4.687, 1.203, 11.31], [1.551, 1.876, 11.459], [4.606, 4.954, 11.459], [0.87, 5.236, 13.395], [5.286, 2.158, 13.395], [4.695, 4.445, 13.791], [1.461, 1.366, 13.792], [3.775, 0.519, 14.428], [2.38, 3.598, 14.428], [5.411, 4.386, 16.138], [0.742, 1.307, 16.138], [4.596, 0.504, 16.696], [1.556, 3.583, 16.696], [3.826, 2.795, 17.193], [2.326, 5.873, 17.194], [5.412, 0.353, 18.935], [0.739, 3.431, 18.935], [4.613, 2.628, 19.458], [1.538, 5.707, 19.458], [3.822, 4.903, 19.979], [2.329, 1.824, 19.979], [5.408, 2.44, 21.719], [0.742, 5.518, 21.718], [4.626, 4.728, 22.227], [1.524, 1.65, 22.228]]}}, {"contact_face": "(100)", "contact_strains_percent": [6.2, 1.3], "area_angstrom2": 66.3, "formula": "C63As30Ni20Si70", "electron_barrier_eV": 0.6, "hole_barrier_eV": 1.63, "interface_energy_J_per_m2": 1.74, "k_mesh": [4, 4, 1], "largest_force_eV_per_angstrom": 0.107, "relaxation_settled": true, "thickest_mixed_layer_angstrom": 0.0, "contact_atoms": 50, "contact_atoms_over_3.6_angstrom_from_the_semiconductors": 30, "structure_from_the_learned_potential": {"lattice_angstrom": [[3.079, 6.157, 0.0], [-9.236, 3.079, 0.0], [1.19, -2.114, 33.91]], "species": ["As", "As", "As", "Ni", "Ni", "Ni", "As", "As", "As", "As", "As", "Ni", "Ni", "Ni", "As", "Ni", "Si", "Si", "Si", "Si", "Si", "Si", "Si", "C", "C", "C", "C", "C", "C", "C", "Si", "Si", "Si", "Si", "Si", "Si", "Si", "C", "C", "C", "C", "C", "C", "C", "Si", "Si", "Si", "Si", "Si", "Si", "Si", "C", "C", "C", "C", "C", "C", "C", "Si", "Si", "Si", "Si", "Si", "Si", "Si", "C", "C", "C", "C", "C", "C", "C", "Si", "Si", "Si", "Si", "Si", "Si", "Si", "C", "C", "C", "C", "C", "C", "C", "Si", "Si", "Si", "Si", "Si", "Si", "Si", "C", "C", "C", "C", "C", "C", "C", "Si", "Si", "Si", "Si", "Si", "Si", "Si", "C", "C", "C", "C", "C", "C", "C", "Si", "Si", "Si", "Si", "Si", "Si", "Si", "C", "C", "C", "C", "C", "C", "C", "Si", "Si", "Si", "Si", "Si", "Si", "Si", "C", "C", "C", "C", "C", "C", "C", "Si", "Si", "Si", "Si", "Si", "Si", "Si", "Ni", "Ni", "Ni", "As", "As", "Ni", "As", "As", "As", "As", "Ni", "Ni", "Ni", "As", "As", "As", "As", "As", "As", "Ni", "Ni", "Ni", "As", "As", "As", "As", "As", "As", "Ni", "Ni", "Ni", "As", "As", "As"], "cartesian_positions_angstrom": [[-2.609, 7.931, -15.034], [-7.758, 4.934, -14.984], [-0.593, 4.838, -14.858], [-4.574, 6.932, -14.167], [-2.553, 3.78, -13.961], [-0.372, 0.616, -13.942], [-4.504, 2.884, -13.181], [-6.339, 5.834, -13.147], [0.822, 5.758, -12.985], [-7.733, 2.69, -12.864], [-0.325, 2.161, -12.08], [-6.519, 7.848, -12.082], [-3.055, 1.535, -12.042], [-2.867, 7.479, -12.016], [-2.728, 5.13, -11.973], [-6.12, 3.962, -11.938], [-4.673, 7.69, -10.47], [-7.685, 4.604, -10.424], [-4.62, 4.611, -10.425], [1.289, 4.627, -10.343], [-4.503, 1.521, -10.327], [-1.162, 4.642, -10.269], [-1.728, 1.563, -10.265], [-4.635, 6.156, -9.324], [-7.733, 3.061, -9.311], [-7.708, 6.128, -9.289], [-4.588, 3.096, -9.269], [1.525, 6.165, -9.233], [-1.542, 3.103, -9.217], [-1.497, 6.171, -9.196], [-6.166, 3.085, -8.213], [-6.164, 6.154, -8.206], [-3.082, 6.166, -8.2], [-6.162, 9.225, -8.185], [0.009, 3.055, -8.153], [-3.078, 3.113, -8.149], [0.012, 6.174, -8.106], [-3.086, 7.709, -7.11], [-6.162, 4.618, -7.108], [-6.158, 7.686, -7.098], [-3.088, 4.646, -7.077], [0.004, 1.521, -7.076], [0.011, 4.607, -7.064], [-3.073, 1.568, -7.054], [-4.618, 7.696, -6.003], [-4.627, 4.627, -5.996], [-7.691, 4.611, -5.993], [-4.627, 1.551, -5.992], [-1.541, 4.624, -5.987], [1.549, 4.61, -5.985], [-1.533, 1.542, -5.978], [-1.538, 3.084, -4.897], [-1.541, 6.165, -4.903], [-7.693, 6.15, -4.9], [1.542, 6.154, -4.898], [-4.623, 3.087, -4.903], [-4.621, 6.162, -4.904], [-7.695, 3.074, -4.904], [0.0, 0.0, -3.81], [0.0, 3.079, -3.81], [-6.157, 3.079, -3.81], [-6.157, 6.157, -3.81], [0.0, 6.157, -3.81], [-3.079, 3.079, -3.81], [-3.079, 6.157, -3.81], [0.0, 1.539, -2.721], [0.0, 4.618, -2.721], [-6.157, 4.618, -2.721], [-6.157, 7.696, -2.721], [-3.079, 1.539, -2.721], [-3.079, 4.618, -2.721], [-3.079, 7.696, -2.721], [-4.618, 7.696, -1.633], [-7.696, 4.618, -1.633], [-4.618, 1.539, -1.633], [-4.618, 4.618, -1.633], [1.539, 4.618, -1.633], [-1.539, 1.539, -1.633], [-1.539, 4.618, -1.633], [-7.696, 3.079, -0.544], [-7.696, 6.157, -0.544], [-4.618, 3.079, -0.544], [-4.618, 6.157, -0.544], [1.539, 6.157, -0.544], [-1.539, 3.079, -0.544], [-1.539, 6.157, -0.544], [-3.079, 6.157, 0.544], [-6.157, 3.079, 0.544], [0.0, 6.157, 0.544], [-3.079, 3.079, 0.544], [-6.157, 6.157, 0.544], [0.0, 0.0, 0.544], [0.0, 3.079, 0.544], [-3.079, 7.696, 1.633], [-6.157, 4.618, 1.633], [-3.079, 1.539, 1.633], [-3.079, 4.618, 1.633], [-6.157, 7.696, 1.633], [0.0, 1.539, 1.633], [0.0, 4.618, 1.633], [-1.539, 4.618, 2.721], [-4.618, 1.539, 2.721], [1.539, 4.618, 2.721], [-1.539, 1.539, 2.721], [-4.618, 4.618, 2.721], [-4.618, 7.696, 2.721], [-7.696, 4.618, 2.721], [-1.539, 6.157, 3.81], [-4.618, 3.079, 3.81], [1.539, 6.157, 3.81], [-1.539, 3.079, 3.81], [-4.618, 6.157, 3.81], [-7.696, 3.079, 3.81], [1.539, 3.079, 3.81], [0.001, 3.069, 4.905], [0.002, 6.155, 4.893], [-6.156, 6.155, 4.896], [0.001, 0.011, 4.898], [-3.079, 3.075, 4.894], [-3.083, 6.159, 4.899], [-6.156, 3.077, 4.899], [-6.149, 7.706, 5.971], [-3.063, 1.534, 5.982], [-3.1, 4.615, 5.984], [-0.007, 4.612, 5.984], [-6.166, 4.613, 5.995], [-3.067, 7.699, 6.001], [0.005, 1.536, 6.024], [1.553, 4.619, 7.044], [-1.564, 4.612, 7.059], [-4.622, 7.722, 7.07], [-1.502, 7.678, 7.078], [-4.639, 4.602, 7.084], [-1.552, 1.53, 7.107], [-7.68, 4.61, 7.118], [-4.631, 6.16, 8.131], [-1.518, 6.142, 8.162], [-7.679, 6.162, 8.166], [-4.619, 3.051, 8.173], [1.546, 6.129, 8.169], [-1.582, 3.084, 8.166], [-7.69, 3.093, 8.248], [-6.141, 6.446, 9.166], [0.012, 5.717, 9.188], [-3.075, 6.339, 9.236], [-0.012, 3.289, 9.234], [-6.127, 2.659, 9.268], [-3.109, 3.263, 9.27], [-0.03, 0.025, 9.357], [-3.317, 4.845, 10.87], [-0.525, 1.825, 10.911], [-5.796, 7.599, 10.949], [0.505, 6.553, 11.346], [-5.363, 3.599, 11.398], [-3.254, 2.497, 11.421], [1.526, 3.224, 11.663], [-1.519, 3.872, 11.978], [-3.82, 6.749, 12.054], [-8.688, 3.336, 12.247], [-6.909, 4.577, 13.071], [-5.04, 1.75, 13.034], [0.298, 4.797, 13.05], [-2.972, 2.802, 13.918], [-5.067, 5.836, 13.993], [2.143, 5.83, 14.093], [0.622, 2.784, 14.374], [-1.454, 5.951, 14.322], [-6.586, 2.732, 14.469], [-5.41, 7.78, 15.371], [-1.289, 1.662, 15.314], [-3.321, 4.747, 15.294], [-7.309, 6.684, 16.297], [-0.112, 6.685, 16.277], [-5.221, 3.629, 16.301], [-8.864, 3.591, 16.701], [-1.623, 3.608, 16.635], [-3.672, 6.687, 16.62], [-6.975, 4.742, 17.609], [0.283, 4.702, 17.648], [-4.868, 1.676, 17.6], [-5.094, 5.904, 18.455], [2.148, 5.871, 18.675], [-2.982, 2.84, 18.556]]}, "structure_relaxed_in_r2scan": {"lattice_angstrom": [[3.079, 6.157, 0.0], [-9.236, 3.079, 0.0], [1.19, -2.153, 33.934]], "species": ["As", "As", "As", "Ni", "Ni", "Ni", "As", "As", "As", "As", "As", "Ni", "Ni", "Ni", "As", "Ni", "Si", "Si", "Si", "Si", "Si", "Si", "Si", "C", "C", "C", "C", "C", "C", "C", "Si", "Si", "Si", "Si", "Si", "Si", "Si", "C", "C", "C", "C", "C", "C", "C", "Si", "Si", "Si", "Si", "Si", "Si", "Si", "C", "C", "C", "C", "C", "C", "C", "Si", "Si", "Si", "Si", "Si", "Si", "Si", "C", "C", "C", "C", "C", "C", "C", "Si", "Si", "Si", "Si", "Si", "Si", "Si", "C", "C", "C", "C", "C", "C", "C", "Si", "Si", "Si", "Si", "Si", "Si", "Si", "C", "C", "C", "C", "C", "C", "C", "Si", "Si", "Si", "Si", "Si", "Si", "Si", "C", "C", "C", "C", "C", "C", "C", "Si", "Si", "Si", "Si", "Si", "Si", "Si", "C", "C", "C", "C", "C", "C", "C", "Si", "Si", "Si", "Si", "Si", "Si", "Si", "C", "C", "C", "C", "C", "C", "C", "Si", "Si", "Si", "Si", "Si", "Si", "Si", "Ni", "Ni", "Ni", "As", "As", "Ni", "As", "As", "As", "As", "Ni", "Ni", "Ni", "As", "As", "As", "As", "As", "As", "Ni", "Ni", "Ni", "As", "As", "As", "As", "As", "As", "Ni", "Ni", "Ni", "As", "As", "As"], "cartesian_positions_angstrom": [[-2.628, 7.95, -15.005], [-7.777, 4.963, -14.996], [-0.594, 4.856, -14.857], [-4.596, 6.97, -14.179], [-2.569, 3.801, -13.972], [-0.387, 0.628, -13.993], [-4.518, 2.889, -13.151], [-6.356, 5.825, -13.172], [0.807, 5.763, -13.026], [-7.764, 2.714, -12.833], [-0.354, 2.15, -12.098], [-6.541, 7.826, -12.088], [-2.965, 1.599, -12.073], [-2.913, 7.459, -11.974], [-2.751, 5.107, -11.94], [-6.145, 3.989, -11.949], [-4.647, 7.691, -10.44], [-7.679, 4.592, -10.402], [-4.636, 4.599, -10.411], [1.272, 4.625, -10.324], [-4.483, 1.516, -10.331], [-1.167, 4.634, -10.259], [-1.722, 1.557, -10.243], [-4.637, 6.151, -9.319], [-7.73, 3.059, -9.292], [-7.709, 6.124, -9.287], [-4.582, 3.084, -9.264], [1.528, 6.162, -9.222], [-1.534, 3.094, -9.205], [-1.49, 6.167, -9.197], [-6.159, 3.079, -8.207], [-6.162, 6.152, -8.205], [-3.078, 6.16, -8.204], [-6.16, 9.221, -8.173], [0.01, 3.045, -8.145], [-3.076, 3.108, -8.142], [0.011, 6.171, -8.099], [-3.084, 7.7, -7.105], [-6.16, 4.616, -7.102], [-6.161, 7.681, -7.092], [-3.086, 4.642, -7.074], [0.006, 1.517, -7.065], [0.012, 4.602, -7.06], [-3.068, 1.562, -7.047], [-4.619, 7.693, -6.003], [-4.626, 4.624, -5.996], [-7.688, 4.61, -5.991], [-4.625, 1.547, -5.992], [-1.541, 4.622, -5.986], [1.548, 4.608, -5.982], [-1.532, 1.541, -5.972], [-1.538, 3.084, -4.894], [-1.54, 6.162, -4.901], [-7.693, 6.149, -4.896], [1.542, 6.153, -4.895], [-4.622, 3.084, -4.901], [-4.62, 6.16, -4.902], [-7.694, 3.072, -4.902], [0.0, 0.0, -3.81], [0.0, 3.079, -3.81], [-6.157, 3.079, -3.81], [-6.157, 6.157, -3.81], [0.0, 6.157, -3.81], [-3.079, 3.079, -3.81], [-3.079, 6.157, -3.81], [0.0, 1.539, -2.721], [0.0, 4.618, -2.721], [-6.157, 4.618, -2.721], [-6.157, 7.696, -2.721], [-3.079, 1.539, -2.721], [-3.079, 4.618, -2.721], [-3.079, 7.696, -2.721], [-4.618, 7.696, -1.633], [-7.696, 4.618, -1.633], [-4.618, 1.539, -1.633], [-4.618, 4.618, -1.633], [1.539, 4.618, -1.633], [-1.539, 1.539, -1.633], [-1.539, 4.618, -1.633], [-7.696, 3.079, -0.544], [-7.696, 6.157, -0.544], [-4.618, 3.079, -0.544], [-4.618, 6.157, -0.544], [1.539, 6.157, -0.544], [-1.539, 3.079, -0.544], [-1.539, 6.157, -0.544], [-3.079, 6.157, 0.544], [-6.157, 3.079, 0.544], [0.0, 6.157, 0.544], [-3.079, 3.079, 0.544], [-6.157, 6.157, 0.544], [0.0, 0.0, 0.544], [0.0, 3.079, 0.544], [-3.079, 7.696, 1.633], [-6.157, 4.618, 1.633], [-3.079, 1.539, 1.633], [-3.079, 4.618, 1.633], [-6.157, 7.696, 1.633], [0.0, 1.539, 1.633], [0.0, 4.618, 1.633], [-1.539, 4.618, 2.721], [-4.618, 1.539, 2.721], [1.539, 4.618, 2.721], [-1.539, 1.539, 2.721], [-4.618, 4.618, 2.721], [-4.618, 7.696, 2.721], [-7.696, 4.618, 2.721], [-1.539, 6.157, 3.81], [-4.618, 3.079, 3.81], [1.539, 6.157, 3.81], [-1.539, 3.079, 3.81], [-4.618, 6.157, 3.81], [-7.696, 3.079, 3.81], [1.539, 3.079, 3.81], [0.002, 3.067, 4.906], [0.003, 6.154, 4.894], [-6.154, 6.154, 4.896], [0.001, 0.014, 4.899], [-3.076, 3.076, 4.895], [-3.082, 6.159, 4.901], [-6.155, 3.079, 4.899], [-6.147, 7.707, 5.965], [-3.057, 1.535, 5.977], [-3.098, 4.615, 5.981], [-0.003, 4.609, 5.982], [-6.164, 4.614, 5.99], [-3.063, 7.702, 5.998], [0.007, 1.537, 6.026], [1.558, 4.623, 7.042], [-1.562, 4.616, 7.054], [-4.62, 7.724, 7.064], [-1.491, 7.687, 7.071], [-4.64, 4.609, 7.083], [-1.549, 1.531, 7.115], [-7.673, 4.614, 7.12], [-4.629, 6.166, 8.12], [-1.511, 6.149, 8.139], [-7.67, 6.168, 8.166], [-4.611, 3.055, 8.172], [1.55, 6.129, 8.17], [-1.582, 3.085, 8.173], [-7.678, 3.096, 8.236], [-6.129, 6.469, 9.166], [0.008, 5.737, 9.184], [-3.067, 6.33, 9.206], [-0.002, 3.314, 9.219], [-6.116, 2.66, 9.258], [-3.11, 3.289, 9.269], [-0.012, -0.013, 9.328], [-3.328, 4.861, 10.879], [-0.604, 1.84, 10.898], [-5.799, 7.593, 10.984], [0.453, 6.58, 11.358], [-5.381, 3.619, 11.413], [-3.256, 2.534, 11.472], [1.52, 3.254, 11.626], [-1.469, 3.895, 11.895], [-3.854, 6.739, 12.065], [-8.728, 3.383, 12.199], [-6.966, 4.602, 13.073], [-5.061, 1.705, 13.039], [0.274, 4.802, 13.077], [-3.007, 2.786, 13.94], [-5.088, 5.834, 14.015], [2.139, 5.845, 14.091], [0.599, 2.81, 14.39], [-1.471, 5.921, 14.329], [-6.609, 2.756, 14.448], [-5.421, 7.777, 15.366], [-1.317, 1.66, 15.323], [-3.335, 4.727, 15.289], [-7.326, 6.677, 16.315], [-0.14, 6.674, 16.285], [-5.24, 3.603, 16.302], [-8.886, 3.578, 16.681], [-1.653, 3.593, 16.648], [-3.696, 6.661, 16.6], [-6.986, 4.721, 17.588], [0.255, 4.696, 17.668], [-4.882, 1.66, 17.61], [-5.105, 5.885, 18.44], [2.118, 5.871, 18.677], [-2.994, 2.818, 18.59]]}}, {"contact_face": "(001)", "contact_strains_percent": [6.7, -2.7], "area_angstrom2": 56.9, "formula": "C54As31Ni16Si60", "electron_barrier_eV": 0.48, "hole_barrier_eV": 1.74, "interface_energy_J_per_m2": 1.7, "rough_electron_barriers_at_the_semiconductors_upper_and_lower_faces_from_the_field_in_its_middle_eV": [0.69, 0.28], "k_mesh": [4, 4, 1], "largest_force_eV_per_angstrom": 0.115, "relaxation_settled": true, "thickest_mixed_layer_angstrom": 0.0, "contact_atoms": 47, "contact_atoms_over_3.6_angstrom_from_the_semiconductors": 34, "structure_from_the_learned_potential": {"lattice_angstrom": [[6.157, 0.0, 0.0], [0.0, 9.236, 0.0], [-0.007, 3.073, 35.661]], "species": ["As", "As", "Ni", "Ni", "As", "As", "As", "Ni", "Ni", "As", "As", "Si", "Si", "Si", "Si", "Si", "Si", "C", "C", "C", "C", "C", "C", "Si", "Si", "Si", "Si", "Si", "Si", "C", "C", "C", "C", "C", "C", "Si", "Si", "Si", "Si", "Si", "Si", "C", "C", "C", "C", "C", "C", "Si", "Si", "Si", "Si", "Si", "Si", "C", "C", "C", "C", "C", "C", "Si", "Si", "Si", "Si", "Si", "Si", "C", "C", "C", "C", "C", "C", "Si", "Si", "Si", "Si", "Si", "Si", "C", "C", "C", "C", "C", "C", "Si", "Si", "Si", "Si", "Si", "Si", "C", "C", "C", "C", "C", "C", "Si", "Si", "Si", "Si", "Si", "Si", "C", "C", "C", "C", "C", "C", "Si", "Si", "Si", "Si", "Si", "Si", "C", "C", "C", "C", "C", "C", "Si", "Si", "Si", "Si", "Si", "Si", "Ni", "Ni", "As", "As", "As", "As", "As", "As", "Ni", "Ni", "As", "As", "As", "As", "Ni", "Ni", "As", "As", "Ni", "Ni", "As", "As", "As", "As", "As", "As", "Ni", "Ni", "As", "As", "Ni", "Ni", "As", "As", "As", "As"], "cartesian_positions_angstrom": [[0.835, 0.155, -13.846], [5.331, 2.926, -13.847], [3.136, 8.617, -13.764], [3.029, 3.699, -13.765], [5.425, 7.538, -13.762], [0.742, 4.775, -13.767], [3.076, 1.543, -12.265], [0.003, 1.545, -12.163], [6.16, 6.15, -11.935], [3.171, 4.928, -11.842], [2.992, 7.393, -11.84], [4.785, 1.561, -10.438], [1.371, 1.525, -10.436], [4.853, 7.602, -10.31], [1.304, 4.723, -10.316], [4.928, 4.717, -10.288], [1.226, 7.606, -10.29], [4.632, 9.239, -9.34], [1.522, 3.086, -9.343], [4.646, 3.095, -9.324], [1.508, 9.229, -9.322], [1.526, 6.16, -9.142], [4.63, 6.163, -9.14], [3.08, 3.095, -8.243], [3.074, 9.226, -8.242], [6.148, 0.011, -8.178], [0.008, 3.077, -8.18], [3.077, 6.16, -8.116], [6.157, 6.162, -8.055], [3.077, 1.543, -7.148], [-0.001, 1.544, -7.099], [3.078, 4.595, -7.084], [3.078, 7.725, -7.083], [6.154, 7.73, -7.05], [0.002, 4.592, -7.051], [1.547, 1.541, -6.009], [4.609, 1.542, -6.01], [1.545, 7.716, -5.979], [4.612, 4.602, -5.979], [1.547, 4.603, -5.978], [4.61, 7.715, -5.977], [1.543, 3.069, -4.901], [1.542, 6.159, -4.906], [1.543, 0.013, -4.901], [4.613, 3.069, -4.901], [4.615, 6.158, -4.906], [4.613, 0.013, -4.901], [3.079, 0.0, -3.81], [3.079, 3.079, -3.81], [3.079, 6.157, -3.81], [6.157, 0.0, -3.81], [6.157, 3.079, -3.81], [6.157, 6.157, -3.81], [3.079, 1.539, -2.721], [3.079, 4.618, -2.721], [3.079, 7.696, -2.721], [6.157, 1.539, -2.721], [6.157, 4.618, -2.721], [6.157, 7.696, -2.721], [4.618, 7.696, -1.633], [4.618, 1.539, -1.633], [4.618, 4.618, -1.633], [1.539, 7.696, -1.633], [1.539, 1.539, -1.633], [1.539, 4.618, -1.633], [4.618, 0.0, -0.544], [4.618, 3.079, -0.544], [4.618, 6.157, -0.544], [1.539, 0.0, -0.544], [1.539, 3.079, -0.544], [1.539, 6.157, -0.544], [0.0, 6.157, 0.544], [0.0, 0.0, 0.544], [0.0, 3.079, 0.544], [3.079, 6.157, 0.544], [3.079, 0.0, 0.544], [3.079, 3.079, 0.544], [0.0, 7.696, 1.633], [0.0, 1.539, 1.633], [0.0, 4.618, 1.633], [3.079, 7.696, 1.633], [3.079, 1.539, 1.633], [3.079, 4.618, 1.633], [1.539, 4.618, 2.721], [1.539, 7.696, 2.721], [1.539, 1.539, 2.721], [4.618, 4.618, 2.721], [4.618, 7.696, 2.721], [4.618, 1.539, 2.721], [1.539, 6.157, 3.81], [1.539, 0.0, 3.81], [1.539, 3.079, 3.81], [4.618, 6.157, 3.81], [4.618, 0.0, 3.81], [4.618, 3.079, 3.81], [3.081, 3.058, 4.891], [3.077, 6.173, 4.891], [3.079, -0.002, 4.904], [6.158, 3.06, 4.9], [6.156, 6.171, 4.9], [6.157, -0.002, 4.91], [3.079, 4.615, 5.928], [6.157, 4.615, 5.949], [3.099, 1.519, 6.014], [3.059, 7.713, 6.013], [6.147, 7.712, 6.025], [0.01, 1.52, 6.027], [1.554, 4.634, 7.001], [4.603, 4.594, 7.002], [4.591, 7.688, 7.112], [1.568, 1.54, 7.113], [1.53, 7.723, 7.135], [4.628, 1.504, 7.137], [4.554, 6.112, 8.086], [1.605, 3.116, 8.086], [1.519, 6.157, 8.149], [4.639, 3.072, 8.15], [1.557, 0.042, 8.287], [4.6, 9.184, 8.288], [6.084, 5.756, 9.066], [0.075, 3.471, 9.068], [3.049, 5.881, 9.243], [3.111, 3.348, 9.245], [0.001, 9.227, 9.354], [3.078, -0.002, 9.516], [3.056, 2.032, 11.083], [3.103, 7.188, 11.086], [5.309, 1.295, 11.226], [0.853, 7.926, 11.228], [5.315, 6.186, 11.254], [0.844, 3.036, 11.256], [3.857, 3.639, 12.848], [2.301, 5.58, 12.849], [6.158, 4.612, 12.859], [6.156, 9.23, 13.025], [3.883, 8.319, 13.051], [2.273, 0.904, 13.052], [0.81, 7.82, 14.758], [0.807, 3.288, 14.715], [3.076, 2.346, 14.734], [3.078, 6.877, 14.735], [5.346, 1.406, 14.759], [5.349, 5.938, 14.715], [6.156, 9.231, 16.511], [6.156, 4.614, 16.525], [3.886, 8.288, 16.505], [3.887, 3.681, 16.528], [2.272, 0.933, 16.506], [2.269, 5.542, 16.53], [0.812, 7.878, 18.311], [0.807, 3.214, 18.289], [3.077, 2.282, 18.3], [3.075, 6.943, 18.301], [5.342, 1.35, 18.311], [5.347, 6.013, 18.29], [6.155, 9.232, 20.095], [6.155, 4.613, 20.048], [3.868, 8.263, 20.138], [3.884, 3.671, 20.04], [2.287, 0.962, 20.139], [2.271, 5.55, 20.04]]}, "structure_relaxed_in_r2scan": {"lattice_angstrom": [[6.157, 0.0, 0.0], [0.0, 9.236, 0.0], [-0.001, 3.08, 35.787]], "species": ["As", "As", "Ni", "Ni", "As", "As", "As", "Ni", "Ni", "As", "As", "Si", "Si", "Si", "Si", "Si", "Si", "C", "C", "C", "C", "C", "C", "Si", "Si", "Si", "Si", "Si", "Si", "C", "C", "C", "C", "C", "C", "Si", "Si", "Si", "Si", "Si", "Si", "C", "C", "C", "C", "C", "C", "Si", "Si", "Si", "Si", "Si", "Si", "C", "C", "C", "C", "C", "C", "Si", "Si", "Si", "Si", "Si", "Si", "C", "C", "C", "C", "C", "C", "Si", "Si", "Si", "Si", "Si", "Si", "C", "C", "C", "C", "C", "C", "Si", "Si", "Si", "Si", "Si", "Si", "C", "C", "C", "C", "C", "C", "Si", "Si", "Si", "Si", "Si", "Si", "C", "C", "C", "C", "C", "C", "Si", "Si", "Si", "Si", "Si", "Si", "C", "C", "C", "C", "C", "C", "Si", "Si", "Si", "Si", "Si", "Si", "Ni", "Ni", "As", "As", "As", "As", "As", "As", "Ni", "Ni", "As", "As", "As", "As", "Ni", "Ni", "As", "As", "Ni", "Ni", "As", "As", "As", "As", "As", "As", "Ni", "Ni", "As", "As", "Ni", "Ni", "As", "As", "As", "As"], "cartesian_positions_angstrom": [[0.784, 0.154, -13.868], [5.373, 2.918, -13.868], [3.093, 8.599, -13.836], [3.064, 3.71, -13.836], [5.419, 7.49, -13.792], [0.738, 4.816, -13.793], [3.077, 1.537, -12.286], [0.0, 1.536, -12.144], [6.156, 6.15, -11.864], [3.148, 4.915, -11.885], [3.009, 7.396, -11.885], [4.78, 1.546, -10.444], [1.377, 1.528, -10.443], [4.857, 7.595, -10.33], [1.301, 4.718, -10.33], [4.901, 4.716, -10.3], [1.254, 7.597, -10.3], [4.633, 9.222, -9.339], [1.523, 3.089, -9.343], [4.644, 3.091, -9.33], [1.514, 9.221, -9.327], [1.53, 6.152, -9.148], [4.627, 6.162, -9.147], [3.082, 3.093, -8.248], [3.075, 9.224, -8.243], [6.153, 0.007, -8.185], [0.005, 3.072, -8.187], [3.078, 6.154, -8.117], [6.157, 6.154, -8.067], [3.078, 1.543, -7.143], [0.0, 1.541, -7.098], [3.076, 4.591, -7.082], [3.081, 7.719, -7.087], [6.155, 7.723, -7.058], [0.002, 4.588, -7.054], [1.547, 1.535, -6.01], [4.61, 1.539, -6.01], [1.546, 7.713, -5.988], [4.611, 4.601, -5.984], [1.546, 4.604, -5.98], [4.611, 7.711, -5.983], [1.544, 3.068, -4.903], [1.542, 6.162, -4.906], [1.544, 0.005, -4.901], [4.613, 3.07, -4.902], [4.615, 6.156, -4.906], [4.614, 0.008, -4.902], [3.079, 0.0, -3.81], [3.079, 3.079, -3.81], [3.079, 6.157, -3.81], [6.157, 0.0, -3.81], [6.157, 3.079, -3.81], [6.157, 6.157, -3.81], [3.079, 1.539, -2.721], [3.079, 4.618, -2.721], [3.079, 7.696, -2.721], [6.157, 1.539, -2.721], [6.157, 4.618, -2.721], [6.157, 7.696, -2.721], [4.618, 7.696, -1.633], [4.618, 1.539, -1.633], [4.618, 4.618, -1.633], [1.539, 7.696, -1.633], [1.539, 1.539, -1.633], [1.539, 4.618, -1.633], [4.618, 0.0, -0.544], [4.618, 3.079, -0.544], [4.618, 6.157, -0.544], [1.539, 0.0, -0.544], [1.539, 3.079, -0.544], [1.539, 6.157, -0.544], [0.0, 6.157, 0.544], [0.0, 0.0, 0.544], [0.0, 3.079, 0.544], [3.079, 6.157, 0.544], [3.079, 0.0, 0.544], [3.079, 3.079, 0.544], [0.0, 7.696, 1.633], [0.0, 1.539, 1.633], [0.0, 4.618, 1.633], [3.079, 7.696, 1.633], [3.079, 1.539, 1.633], [3.079, 4.618, 1.633], [1.539, 4.618, 2.721], [1.539, 7.696, 2.721], [1.539, 1.539, 2.721], [4.618, 4.618, 2.721], [4.618, 7.696, 2.721], [4.618, 1.539, 2.721], [1.539, 6.157, 3.81], [1.539, 0.0, 3.81], [1.539, 3.079, 3.81], [4.618, 6.157, 3.81], [4.618, 0.0, 3.81], [4.618, 3.079, 3.81], [3.081, 3.063, 4.895], [3.076, 6.174, 4.894], [3.078, -0.001, 4.908], [6.158, 3.063, 4.903], [6.156, 6.174, 4.902], [6.157, -0.002, 4.916], [3.079, 4.619, 5.933], [6.157, 4.619, 5.95], [3.098, 1.524, 6.011], [3.06, 7.711, 6.013], [6.146, 7.71, 6.03], [0.011, 1.523, 6.026], [1.553, 4.636, 7.008], [4.604, 4.599, 7.009], [4.587, 7.691, 7.117], [1.57, 1.546, 7.114], [1.531, 7.725, 7.14], [4.627, 1.512, 7.138], [4.548, 6.117, 8.09], [1.609, 3.119, 8.091], [1.524, 6.156, 8.155], [4.633, 3.079, 8.156], [1.556, 0.048, 8.286], [4.601, 9.191, 8.286], [6.083, 5.771, 9.072], [0.074, 3.464, 9.072], [3.052, 5.89, 9.255], [3.104, 3.347, 9.256], [0.0, 9.236, 9.343], [3.078, 0.002, 9.511], [3.048, 2.047, 11.118], [3.109, 7.187, 11.119], [5.298, 1.281, 11.254], [0.859, 7.953, 11.254], [5.347, 6.209, 11.279], [0.809, 3.025, 11.279], [3.84, 3.641, 12.896], [2.316, 5.593, 12.896], [6.157, 4.617, 12.921], [6.157, 9.234, 13.088], [3.873, 8.308, 13.09], [2.284, 0.925, 13.09], [0.8, 7.82, 14.804], [0.8, 3.306, 14.76], [3.078, 2.35, 14.808], [3.079, 6.883, 14.808], [5.357, 1.413, 14.804], [5.357, 5.926, 14.761], [6.157, 9.234, 16.571], [6.157, 4.616, 16.599], [3.879, 8.294, 16.576], [3.885, 3.686, 16.596], [2.278, 0.938, 16.576], [2.272, 5.546, 16.596], [0.804, 7.88, 18.387], [0.807, 3.208, 18.347], [3.081, 2.29, 18.37], [3.076, 6.942, 18.371], [5.353, 1.352, 18.387], [5.35, 6.023, 18.348], [6.157, 9.234, 20.163], [6.157, 4.616, 20.094], [3.865, 8.268, 20.222], [3.893, 3.675, 20.136], [2.292, 0.964, 20.222], [2.264, 5.556, 20.136]]}}], "notes_on_the_results": {"notes": ["the search could add or remove atoms at the chemical potentials given, as if from a reservoir, and the interface energy includes what that gained; had the two crystals been their only source, with pure elements left over, the same cells would give 1.96 J/m², or less if those elements reacted in turn"]}, "run_times": ["structure search with the learned potential PET-MAD, 3 runs (114 to 183 atoms): 468 to 1,005 s each on 16 vCPUs (AMD EPYC).", "r²SCAN relaxation in our DFT code, 3 runs (114 to 183 atoms): 79 to 279 s each on 16 vCPUs (Intel Xeon).", "r²SCAN single point in our DFT code (114 atoms): 230 s on 16 vCPUs (Intel Xeon).", "r²SCAN single point in our DFT code, 2 runs (161 to 183 atoms): 228 to 255 s each on 16 vCPUs (AMD EPYC, Intel Xeon)."]}